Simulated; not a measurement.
{"formula": "Si2N3H", "space_group": "Cmc2_1", "property": "electric field gradients and quadrupole couplings", "method": {"name": "r²SCAN", "program": "dft", "known_error": "In our tests on 74 crystals, 83 quadrupole couplings of various elements lay typically 10% from the measured ones, and within 25% four times in five, though small ones can be far off."}, "notes": ["The gradients are for atoms at rest. Vzz is the tensor's principal value of largest size. A coupling is the size of eQVzz/h, for the isotope's tabulated quadrupole moment Q (Stone, IAEA, INDC(NDS)-0833, 2021). A site's number counts its element's sites in the structure's order.", "Our tests had no ²H, and no ¹⁴N in a molecule. Where water or a CH₃, NH₃ or NH₄ group turns, a measured coupling is an average, and can be far smaller.", "The remaining notes are on the crystal's structure and ground state.", "The gap in r²SCAN is typically 20 to 30% too narrow, by our tests."], "values": {"sites": {"Si": {"Vzz_1e21_V_per_m2": -1.37, "asymmetry": 0.63}, "N1": {"Vzz_1e21_V_per_m2": -5.56, "asymmetry": 0.64, "Vzz_axis": "at 88° to the line to its nearest atom, an H", "isotope": "14N", "quadrupole_coupling_size_MHz": 2.75, "highest_NQR_line_MHz": 2.51}, "N2": {"Vzz_1e21_V_per_m2": -4.37, "asymmetry": 0.04, "Vzz_axis": "at 86° to its shortest bond (to Si)", "isotope": "14N", "quadrupole_coupling_size_MHz": 2.16, "highest_NQR_line_MHz": 1.64}, "H": {"Vzz_1e21_V_per_m2": 3.58, "asymmetry": 0.14, "isotope": "2H", "quadrupole_coupling_size_MHz": 0.247, "highest_NQR_line_MHz": 0.194}}}, "structure": {"cell": {"a": 9.198, "b": 5.416, "c": 4.821}, "sites": [["Si", "8b", 0.1744, 0.1586, 0], ["N", "4a", 0, 0.2578, 0.0669], ["N", "8b", 0.2105, 0.1255, 0.6503], ["H", "4a", 0, 0.4003, 0.2045]], "relaxed_in": "r²SCAN", "starting_structure": "a calculated one from the Alexandria database"}, "ground_state": {"method": "r²SCAN", "program": "dft", "energy_above_hull_meV_per_atom": 0, "magnetic_order": "none"}, "notes_on_the_results": {"notes": ["By Löwdin's projections, N1's p orbital along the axis of Vzz holds 1.74 electrons, and the two across it 1.42 each on average; N2's p orbital along the axis of Vzz holds 1.71 electrons, and the two across it 1.47 each on average. These counts move charge from anions to cations, so they compare only between sites with like neighbours, and to about 0.03 electron. In our tests such counts followed large changes of a gradient, but not always those of about 10%."]}, "run_times": {"this_property": ["r²SCAN single point with electric field gradients (12 atoms, 300 k-points): 6 s on 4 vCPUs (AMD EPYC).", "r²SCAN single point (12 atoms, 300 k-points): 25 s on 4 vCPUs (Intel Xeon).", "Together these used 2.1 vCPU-minutes."]}}